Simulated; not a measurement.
{"formula": "Ba3(BO3)P", "space_group": "P6_3/mmc", "property": "point defect", "of": {"defect": "Be on B's site"}, "method": {"name": "r²SCAN supercell at one k-point, searched from several starting structures in PBEsol, relaxed in VASP, given its energies by single points in our DFT code, corrected for its size, and set against HSE06's band edges", "program": "VASP 6.6.1 for the supercells' structures, with our DFT code for their energies, our DFT code for the band edges and the permittivity, and pydefect 0.10.1 for the correction", "known_error": "Twenty-four acceptors' levels were 0.26 eV from measured ones on average, and mostly too deep; formation energies were 0.5 eV off for Schottky and Frenkel pairs, nearly all in halides, and a like calculation of neutral oxygen vacancies was 0.8 eV off. All those tests but the oxygen vacancies' had VASP's energies for the supercells, and not our DFT code's. The cells weren't relaxed again in our DFT code, which would usually change the energies only slightly."}, "notes": ["Charges from +1 to −1 were calculated, in a supercell of 48 atoms whose images lie 9.6 Å apart. There, at one mean-value k-point, away from Γ, VASP relaxed seven defect structures with PBEsol, and then, with r²SCAN, the best at each charge that the defect held. A relaxation stops, often at its first step in the second functional, once it is predicted to gain under 4 meV more in the first or 8 meV in the second, and that gain is counted. One that runs out of steps may have up to 50 meV left. The size correction (after Kumagai and Oba) uses a static permittivity of 14.5 to 15.4 by axis.", "Only the nearest neighbours are listed, so longer bonds may be left out.", "The remaining notes are on the crystal's structure and ground state.", "The gap in r²SCAN is typically 20 to 30% too narrow, by our tests."], "structure": {"cell": {"a": 5.515, "c": 13.615}, "sites": [["Ba", "2b", 0, 0, 0.25], ["Ba", "4f", "1/3", "2/3", 0.5989], ["B", "2c", "1/3", "2/3", 0.25], ["P", "2a", 0, 0, 0], ["O", "6h", 0.4785, 0.957, 0.25]], "relaxed_in": "r²SCAN", "starting_structure": "a measured one from the Crystallography Open Database"}, "values": {"host_band_gap_eV": 2.27, "stable_charges": [0, -1], "transition_levels": [{"charges": "0/-1", "above_valence_band_eV": 0.05, "below_conduction_band_eV": 2.22, "kind": "shallow acceptor"}], "formation_energy_with_fermi_level_at_valence_band_top_eV": {"0": 1.23, "-1": 1.28}, "formation_energy_with_fermi_level_in_mid_gap_eV": 0.15, "growth_for_these_energies": {"favours_the_defect": "most", "chemical_potentials_from_elements_at_0_K_eV": {"Be": -1.75, "B": -1.97}, "in_equilibrium_with": ["solid Ba₅P₄ from the Materials Project", "solid Ba₃BeO₄ from our own calculations", "solid BaBeO₂ from our own calculations", "solid Ba₃(PO₄)₂ from the Materials Project"]}}, "ground_state": {"method": "r²SCAN", "program": "our DFT code", "energy_above_hull_meV_per_atom": 0, "magnetic_order": "none"}, "notes_on_the_results": {"notes": ["Aligned by the mean electrostatic potential, HSE06's valence-band top lies 0.34 eV below r²SCAN's, and its conduction-band bottom 0.21 eV above r²SCAN's, whose gap is 1.73 eV with the supercell's settings. Unless it is said below, a deep level stays put while those edges move, so its depth changes by that edge's shift.", "The formation energies and levels are from single points in our DFT code with r²SCAN, at the same k-point, on the structures that VASP relaxed: the perfect cell's and the defect's at a charge of −1. The elements' energies are our DFT code's too, as the chemical potentials are. The structures, the spins, the orbitals that decide which states count and the band masses are VASP's. So are r²SCAN's own gap and band edges above.", "The level (0/−1) is shallow: no deeper state of its hole was found by a search that began in PBEsol, and a hydrogen-like model with a calculated band mass of 0.77 free-electron masses binds it by roughly 0.048 eV.", "At a charge of −1, it has 3 O at 1.54 Å, where B had 3 O at 1.39 Å.", "O₂ is taken as no richer than at 1000 K and 1 bar, and all else is at 0 K. With the Fermi level less than 0.99 eV below the conduction-band bottom its energy is below zero, so it would form until it had pushed the Fermi level back."]}, "run_times": {"this_property": ["Our DFT code, r²SCAN single point, 3 runs: from 7 s (16 atoms, 32 k-points) to 40 s (48 atoms, 1 k-point, charged cell) on 4 vCPUs, summing to 77 s.", "Our DFT code, HSE06 single point with band energies (16 atoms, 32 k-points, bands at 1 k-point): 40 s on 16 vCPUs (AMD EPYC).", "Our DFT code, r²SCAN single point with band energies (16 atoms, 81 k-points, bands at 4 k-points): 11 s on 4 vCPUs (AMD EPYC).", "Our DFT code, r²SCAN DFPT Γ-point phonons, permittivity and Born charges with their ground state (16 atoms, 50 k-points, further k-points of its own for the field's response): 51 s on 16 vCPUs (AMD EPYC).", "pydefect, finite-size charge corrections, 7 runs: 2 to 3 s each on 4 vCPUs, summing to 16 s.", "Its runs, timed or not, include those on the perfect crystal, and any on an element, but not those behind its hull of competing phases."]}}